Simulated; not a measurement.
{"formula": "InAl3N4", "space_group": "Cm", "property": "surface energy and band edges", "of": {"face": "(1 0 0)", "terminations": ["N, with N at 0.18 Å and Al at 0.61 Å beneath it as cut", "InAl, with N at 0.63 Å beneath it as cut"]}, "method": {"name": "r²SCAN on a slab", "program": "dft"}, "notes": ["The cut breaks 5.6 Al–N (1.97 Å) and 5.6 In–N (2.12 Å) bonds per nm², for the two new faces together.", "The slab's two sides differ, so its energy and stress are their means, and any pair of numbers is in the order of the terminations.", "The slab is bare and stoichiometric. A learned potential (PET-OMat) chose its cut.", "The remaining notes are on the crystal's structure and ground state.", "The gap in r²SCAN is typically 20 to 30% too narrow, by our tests."], "caution": "Some of these results are doubtful; see the notes after them.", "structure": {"cell": {"a": 11.774, "b": 3.202, "c": 5.575, "beta": 117.84}, "sites": [["In", "2a", 0, 0, 0], ["Al", "2a", 0.2443, 0, 0.5813], ["Al", "2a", 0.4968, 0, 0.5036], ["Al", "2a", 0.7546, 0, 0.0932], ["N", "2a", 0.2037, 0, 0.2049], ["N", "2a", 0.4232, 0, 0.734], ["N", "2a", 0.6861, 0, 0.6944], ["N", "2a", 0.9375, 0, 0.2983]], "relaxed_in": "r²SCAN", "starting_structure": "an ordered model of a disordered alloy, made by putting other elements into a structure from the Materials Project or the Crystallography Open Database and relaxing it with the learned potential PET-OMat", "slab": {"atoms": 32, "thickness_A": 20.8, "surface_cell": {"a": 3.2, "b": 5.58, "gamma": 90.0}}}, "values": {"mean_surface_energy_J_per_m2": null, "ionisation_energy_eV": null, "electron_affinity_eV": null}, "ground_state": {"method": "r²SCAN", "program": "dft", "energy_above_hull_meV_per_atom": 85, "magnetic_order": "none"}, "notes_on_the_results": {"notes": ["As cut, the slab has an electric field inside, from a polar cut or from charge that passes between its sides, and it wasn't relaxed. Another termination of this face needn't have one. Such a field tilts a slab's levels, and makes its energy depend on its thickness. So its figures are unreliable, and none is given as a value."], "on_the_method": {"known_error": "None applies, since it gives no value."}}, "run_times": {"this_property": ["The learned potential PET-OMat, first guess at the structure, which DFT may not use (8 atoms): 11 s on 4 vCPUs (AMD EPYC).", "The learned potential PET-OMat, screening and relaxations of candidate slabs, 4 runs (at most 128 atoms): from 52 s (1 face) to 4.5 min (14 faces) on 16 vCPUs, summing to 7.6 min.", "r²SCAN relaxation in a fixed cell, 7 runs (cell with vacuum): from 9 s (24 atoms, 15 k-points, 5 steps) to 72 s (40 atoms, 72 k-points, 5 steps) on 16 vCPUs (AMD EPYC), summing to 3.4 min.", "r²SCAN single point, 17 runs: from 13 s (24 atoms, 28 k-points, cell with vacuum) to 1.7 min (40 atoms, 153 k-points, cell with vacuum) on 16 vCPUs (AMD EPYC), summing to 10 min.", "r²SCAN single point, 6 runs: from 8 s (8 atoms, 126 k-points) to 17 s (32 atoms, 10 k-points, cell with vacuum) on 4 vCPUs (AMD EPYC), summing to 67 s.", "r²SCAN single point with band energies, 2 runs (cell with vacuum): 28 s (48 atoms, 27 k-points, bands at 23 k-points) and 73 s (88 atoms, 8 k-points, bands at 22 k-points) on 16 vCPUs (AMD EPYC).", "r²SCAN single point with band energies, 2 runs (8 atoms, bands at 1 k-point): 6 s (80 k-points) and 7 s (108 k-points) on 4 vCPUs (AMD EPYC).", "HSE06 single point with band energies (8 atoms, 108 k-points, bands at 1 k-point): 12 s on 16 vCPUs (Intel Xeon).", "HSE06 single point, 3 runs (cell with vacuum): from 2.8 min (32 atoms, 10 k-points) to 11 min (56 atoms, 6 k-points) on 16 vCPUs (AMD EPYC), summing to 19 min.", "Together these used 11 vCPU-hours.", "These runs were for 5 cuts of its faces together."]}}